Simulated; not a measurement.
{"material": "amorphous Ti₀.₇Ga₀.₃O₁.₈₅ on Si", "family": "amorphous insulators on silicon, germanium and other cubic channels", "design": {"channel": "Si", "host": "Ti", "guest": "Ga", "share": 0.3, "nitrogen": 0}, "what": "one periodic stack of amorphous Ti₀.₇Ga₀.₃O₁.₈₅ and Si(001), with two interfaces", "formula": "Ga12Ti28O90Si88", "method": "A stack is periodic, with two abrupt interfaces on Si(001), and has no native oxide, interlayer, hydrogen or fixed charge. The insulator has just enough extra anions to take the electrons of the faces' cut bonds. The insulator was melted and quenched between the faces by the learned potential PET-MAD, with every mass set to 25 u, under restraints that keep the channel whole, its back bonds free of anions, the anions apart and the film unpolarised. Then r²SCAN relaxed it for up to about eight steps at one k-point, with the channel's inner planes held, and lined up the two sides by the potentials at their atoms. The insulator's edges are medians over 6 cells of the glass alone, which PET-MAD quenched and r²SCAN relaxed. They are from PBE0 with 1/ε∞ of exact exchange, in one snapshot of PET-MAD's zero-point and 300 K vibrations. The channel's edges are HSE06's at r²SCAN's lattice, with the valence edge raised as spin–orbit coupling raises r²SCAN's. The code is our DFT code, but for the channel's lattice and spin–orbit shift and the glass's ε∞, which are VASP's.", "check_against_measurements": {"summary": "This method failed its check, against internal photoemission from one group on 12 channels and photoemission from seven groups on silicon. Between channels, a change in the insulator's conduction edge over the channel's valence edge was 0.68 eV off (root mean square), where 0.5 was allowed and predicting no change gives 0.70. A change of insulator was 0.69 eV off for electrons, against 0.64, and 0.87 for holes, against 0.92. Without silica, both were about twice as far off as predicting no change. Against internal photoemission, the conduction edges of insulators other than silica lay 0.5 eV too low on silicon, on average, and 0.5 eV too high on germanium. Barriers for holes were 0.7 eV too high on average, and Al₂O₃'s and HfO₂'s on silicon 0.9 to 2.3 eV too high. Nine of the alloy channels weren't compared, SiGe among them. The channel's gap, which the barrier for electrons subtracts, is unchecked, as are the density, the permittivity and the bonds.", "properties": {}}, "caveats": ["The potential feels no long-range field, and it sets where the ions near the interface end up, and so the interface's dipole. Melting eight pairs again in r²SCAN moved their mean barriers by up to 0.7 eV, and the standard errors leave that out.", "A stack has a gap if r²SCAN gives it over 0.3 eV at its one k-point. The others are averaged in, and the mean is unsound if they are the majority.", "By our own rule, a cell is partly crystallised if its cations' strongest Bragg peak is over half a perfect crystal's. Glassy ones have 0.15 to 0.4 of it, and some lie between.", "The hybrid's gaps of these glasses can miss those of real films by about 2 eV either way. Silica's is 9.9 eV against a measured 8.9 (Afanas'ev and Stesmans, 2000)."], "against_photoemission": "This very pair wasn't compared. In the check's TiO₂ on Si, the barrier for holes is 1.13 eV above one group's measured value. This design may miss by another amount.", "this_stack": {"electron_barrier_ev": 0.195, "hole_barrier_ev": 3.708, "r2scan_gap_at_one_k_point_ev": 0.087}, "mean_of_all_stacks": {"electron_barrier_ev": 0.224, "hole_barrier_ev": 3.679, "percent_with_a_gap": 50.0}, "partly_crystallised": false, "strongest_bragg_peak_of_the_cations": 0.305, "mean_atom_of_the_channel_faces": {"bonds_to_insulator_anions": 2.0, "bonds_to_insulator_cations": 0.0, "bonds_along_the_face": 0.0, "share_with_under_four_bonds": 0.0}, "largest_force_left_ev_angstrom": 0.051, "quench_ps": 14.4, "structure_from_learned_potential": {"lattice_angstrom": [[10.88, 0.0, 0.0], [0.0, 10.88, 0.0], [0.0, 0.0, 31.314]], "sites_fractional": [["Si", 0.014, 0.0084, 0.439], ["Si", 0.2291, 0.2086, 0.4392], ["Si", 0.0261, 0.5327, 0.4377], ["Si", 0.2393, 0.7303, 0.4293], ["Si", 0.5296, 0.0255, 0.4386], ["Si", 0.7366, 0.2344, 0.4263], ["Si", 0.5057, 0.5292, 0.4355], ["Si", 0.7151, 0.7338, 0.4366], ["Si", 0.127, 0.3715, 0.3978], ["Si", 0.3743, 0.1169, 0.3936], ["Si", 0.1219, 0.8748, 0.3918], ["Si", 0.3749, 0.6233, 0.3861], ["Si", 0.6187, 0.3836, 0.392], ["Si", 0.8811, 0.1172, 0.3901], ["Si", 0.6192, 0.8761, 0.3919], ["Si", 0.8733, 0.6307, 0.3948], ["Si", 0.003, 0.2521, 0.3494], ["Si", 0.2499, 0.9969, 0.3482], ["Si", 0.9963, 0.7511, 0.3484], ["Si", 0.2465, 0.4918, 0.3483], ["Si", 0.4962, 0.2504, 0.3493], ["Si", 0.75, 0.9964, 0.3477], ["Si", 0.4993, 0.7532, 0.3464], ["Si", 0.7516, 0.5025, 0.349], ["Si", 0.125, 0.125, 0.304], ["Si", 0.375, 0.375, 0.304], ["Si", 0.125, 0.625, 0.304], ["Si", 0.375, 0.875, 0.304], ["Si", 0.625, 0.125, 0.304], ["Si", 0.875, 0.375, 0.304], ["Si", 0.625, 0.625, 0.304], ["Si", 0.875, 0.875, 0.304], ["Si", 0.0, 0.0, 0.2606], ["Si", 0.25, 0.25, 0.2606], ["Si", 0.0, 0.5, 0.2606], ["Si", 0.25, 0.75, 0.2606], ["Si", 0.5, 0.0, 0.2606], ["Si", 0.75, 0.25, 0.2606], ["Si", 0.5, 0.5, 0.2606], ["Si", 0.75, 0.75, 0.2606], ["Si", 0.125, 0.375, 0.2171], ["Si", 0.375, 0.125, 0.2171], ["Si", 0.125, 0.875, 0.2171], ["Si", 0.375, 0.625, 0.2171], ["Si", 0.625, 0.375, 0.2171], ["Si", 0.875, 0.125, 0.2171], ["Si", 0.625, 0.875, 0.2171], ["Si", 0.875, 0.625, 0.2171], ["Si", 0.0, 0.25, 0.1737], ["Si", 0.25, 0.0, 0.1737], ["Si", 0.0, 0.75, 0.1737], ["Si", 0.25, 0.5, 0.1737], ["Si", 0.5, 0.25, 0.1737], ["Si", 0.75, 0.0, 0.1737], ["Si", 0.5, 0.75, 0.1737], ["Si", 0.75, 0.5, 0.1737], ["Si", 0.125, 0.125, 0.1303], ["Si", 0.375, 0.375, 0.1303], ["Si", 0.125, 0.625, 0.1303], ["Si", 0.375, 0.875, 0.1303], ["Si", 0.625, 0.125, 0.1303], ["Si", 0.875, 0.375, 0.1303], ["Si", 0.625, 0.625, 0.1303], ["Si", 0.875, 0.875, 0.1303], ["Si", 0.9978, 0.0025, 0.0867], ["Si", 0.2483, 0.248, 0.0874], ["Si", 0.0024, 0.4999, 0.0852], ["Si", 0.2535, 0.7443, 0.0855], ["Si", 0.5034, 0.9979, 0.0864], ["Si", 0.7482, 0.248, 0.0863], ["Si", 0.5012, 0.5032, 0.0854], ["Si", 0.7534, 0.7434, 0.0857], ["Si", 0.1261, 0.3694, 0.0422], ["Si", 0.3729, 0.1229, 0.0449], ["Si", 0.1231, 0.8731, 0.046], ["Si", 0.3793, 0.6217, 0.0378], ["Si", 0.6272, 0.3769, 0.0431], ["Si", 0.8663, 0.1188, 0.0416], ["Si", 0.6277, 0.8678, 0.0431], ["Si", 0.8804, 0.6236, 0.0393], ["Si", 0.9731, 0.2647, 0.0013], ["Si", 0.2646, 0.9772, 0.0033], ["Si", 0.9926, 0.7713, 0.9977], ["Si", 0.2743, 0.4666, 0.9977], ["Si", 0.4827, 0.2636, 0.0035], ["Si", 0.7701, 0.9635, 0.9972], ["Si", 0.4856, 0.7765, 0.9949], ["Si", 0.7711, 0.4775, 0.9969], ["O", 0.2423, 0.3887, 0.827], ["O", 0.8358, 0.1692, 0.6216], ["O", 0.9339, 0.4298, 0.8], ["O", 0.6497, 0.1309, 0.6886], ["O", 0.0063, 0.4927, 0.5713], ["O", 0.2374, 0.8557, 0.7821], ["Ga", 0.1332, 0.0031, 0.5743], ["O", 0.4339, 0.3872, 0.5563], ["O", 0.6067, 0.6083, 0.6826], ["O", 0.6128, 0.8227, 0.8698], ["Ti", 0.5268, 0.7531, 0.6947], ["O", 0.2458, 0.1074, 0.8076], ["O", 0.7649, 0.0723, 0.5338], ["O", 0.6157, 0.626, 0.4501], ["O", 0.4085, 0.1064, 0.6457], ["O", 0.1609, 0.9275, 0.8692], ["O", 0.5175, 0.9996, 0.4896], ["O", 0.9873, 0.1663, 0.7923], ["O", 0.8164, 0.5586, 0.8633], ["Ga", 0.9931, 0.311, 0.7628], ["O", 0.3835, 0.7157, 0.7183], ["O", 0.5369, 0.7754, 0.9453], ["O", 0.1164, 0.1144, 0.4516], ["O", 0.5914, 0.5945, 0.5822], ["Ti", 0.6786, 0.5045, 0.8946], ["O", 0.0929, 0.5853, 0.8737], ["O", 0.066, 0.7311, 0.9556], ["Ga", 0.5412, 0.3805, 0.779], ["O", 0.0163, 0.1951, 0.9579], ["Ti", 0.8139, 0.0023, 0.6015], ["O", 0.485, 0.9874, 0.7989], ["Ga", 0.5646, 0.176, 0.6402], ["O", 0.6159, 0.2462, 0.5371], ["O", 0.1547, 0.1856, 0.8739], ["Ti", 0.9075, 0.291, 0.6517], ["O", 0.1395, 0.3648, 0.7428], ["O", 0.4014, 0.4604, 0.7618], ["O", 0.6366, 0.3477, 0.7277], ["O", 0.0563, 0.3146, 0.629], ["O", 0.4241, 0.9426, 0.8995], ["Ti", 0.7047, 0.4788, 0.6934], ["O", 0.7171, 0.9668, 0.812], ["O", 0.5241, 0.5786, 0.8876], ["O", 0.5473, 0.1943, 0.964], ["O", 0.9963, 0.9267, 0.802], ["O", 0.6567, 0.4689, 0.8072], ["Ti", 0.0772, 0.3349, 0.5708], ["O", 0.3087, 0.6575, 0.5422], ["Ga", 0.5935, 0.7642, 0.5888], ["Ti", 0.327, 0.995, 0.7748], ["Ga", 0.339, 0.5035, 0.5256], ["O", 0.5891, 0.3384, 0.6247], ["O", 0.4227, 0.4881, 0.4753], ["Ga", 0.4252, 0.9714, 0.6069], ["O", 0.9568, 0.9422, 0.481], ["O", 0.178, 0.172, 0.5662], ["Ti", 0.0962, 0.0418, 0.8382], ["O", 0.8127, 0.428, 0.6515], ["Ti", 0.5865, 0.9369, 0.9109], ["O", 0.963, 0.9709, 0.5733], ["Ti", 0.3031, 0.2453, 0.8446], ["Ti", 0.7917, 0.5587, 0.7927], ["Ti", 0.5931, 0.105, 0.8186], ["Ga", 0.3399, 0.7154, 0.7744], ["Ti", 0.8961, 0.5386, 0.5344], ["O", 0.3815, 0.3649, 0.987], ["O", 0.9428, 0.0814, 0.8664], ["Ga", 0.2515, 0.0491, 0.6687], ["O", 0.9584, 0.497, 0.4824], ["Ti", 0.8698, 0.0415, 0.7956], ["O", 0.2464, 0.9572, 0.6184], ["Ti", 0.9577, 0.9548, 0.6972], ["Ti", 0.2403, 0.4594, 0.7738], ["Ti", 0.7384, 0.1966, 0.7283], ["Ti", 0.8557, 0.8606, 0.5214], ["Ti", 0.6115, 0.8277, 0.7997], ["O", 0.6983, 0.9852, 0.9524], ["O", 0.8746, 0.3715, 0.9868], ["O", 0.6313, 0.1352, 0.4391], ["O", 0.6051, 0.0943, 0.8773], ["O", 0.0119, 0.8157, 0.7243], ["O", 0.7166, 0.7091, 0.7983], ["O", 0.7985, 0.5399, 0.7348], ["O", 0.9528, 0.2628, 0.5432], ["O", 0.3914, 0.26, 0.8904], ["O", 0.9073, 0.7085, 0.5336], ["O", 0.8906, 0.2724, 0.7135], ["Ga", 0.5469, 0.2325, 0.9086], ["O", 0.6154, 0.0538, 0.6003], ["O", 0.7588, 0.4278, 0.5465], ["O", 0.519, 0.8315, 0.64], ["O", 0.452, 0.7356, 0.8186], ["O", 0.2173, 0.5069, 0.953], ["O", 0.8552, 0.9306, 0.652], ["O", 0.1391, 0.6296, 0.4489], ["O", 0.7365, 0.8556, 0.5728], ["O", 0.0834, 0.0515, 0.681], ["O", 0.7217, 0.1804, 0.787], ["O", 0.3273, 0.7921, 0.4655], ["Ti", 0.4639, 0.7272, 0.8824], ["O", 0.321, 0.0304, 0.7209], ["Ti", 0.3337, 0.8111, 0.5239], ["O", 0.3073, 0.2273, 0.4836], ["Ti", 0.7931, 0.2486, 0.5265], ["O", 0.7479, 0.8085, 0.4804], ["O", 0.213, 0.3912, 0.5386], ["O", 0.194, 0.6258, 0.777], ["O", 0.4688, 0.8607, 0.561], ["O", 0.2995, 0.7358, 0.9063], ["Ti", 0.5941, 0.4256, 0.5754], ["Ga", 0.2649, 0.9072, 0.9141], ["Ga", 0.1648, 0.6355, 0.9224], ["O", 0.9541, 0.6658, 0.7985], ["O", 0.8841, 0.8708, 0.9859], ["O", 0.8496, 0.0353, 0.7364], ["O", 0.2083, 0.9076, 0.5344], ["O", 0.9601, 0.3582, 0.8879], ["O", 0.4824, 0.2399, 0.8089], ["O", 0.6574, 0.3463, 0.8917], ["Ti", 0.586, 0.0823, 0.5388], ["O", 0.5903, 0.8327, 0.7407], ["O", 0.2104, 0.0061, 0.9562], ["Ti", 0.9709, 0.4944, 0.8549], ["O", 0.7175, 0.5272, 0.9514], ["Ti", 0.006, 0.206, 0.9003], ["Ti", 0.0599, 0.7661, 0.7776], ["Ti", 0.3204, 0.2387, 0.5409], ["O", 0.372, 0.8751, 0.9927], ["O", 0.4182, 0.1116, 0.5592], ["O", 0.8021, 0.2778, 0.4708]]}, "structure_after_r2scan": {"lattice_angstrom": [[10.88, 0.0, 0.0], [0.0, 10.88, 0.0], [0.0, 0.0, 31.314]], "sites_fractional": [["Si", 0.0149, 0.0108, 0.4384], ["Si", 0.2279, 0.211, 0.4382], ["Si", 0.028, 0.5346, 0.4371], ["Si", 0.2399, 0.7316, 0.4291], ["Si", 0.5297, 0.0271, 0.4379], ["Si", 0.7366, 0.2342, 0.4261], ["Si", 0.5073, 0.5299, 0.4345], ["Si", 0.7153, 0.7335, 0.4351], ["Si", 0.127, 0.3731, 0.3977], ["Si", 0.3745, 0.1188, 0.3936], ["Si", 0.1226, 0.8761, 0.3921], ["Si", 0.3753, 0.6244, 0.386], ["Si", 0.6195, 0.3835, 0.3921], ["Si", 0.8808, 0.118, 0.39], ["Si", 0.6191, 0.8773, 0.3917], ["Si", 0.8746, 0.6313, 0.3946], ["Si", 0.0033, 0.2522, 0.3491], ["Si", 0.2505, 0.9978, 0.3481], ["Si", 0.9975, 0.7521, 0.3483], ["Si", 0.247, 0.4926, 0.348], ["Si", 0.4972, 0.2508, 0.349], ["Si", 0.7501, 0.9969, 0.3475], ["Si", 0.4998, 0.7536, 0.3461], ["Si", 0.7518, 0.5028, 0.3489], ["Si", 0.125, 0.125, 0.304], ["Si", 0.375, 0.375, 0.304], ["Si", 0.125, 0.625, 0.304], ["Si", 0.375, 0.875, 0.304], ["Si", 0.625, 0.125, 0.304], ["Si", 0.875, 0.375, 0.304], ["Si", 0.625, 0.625, 0.304], ["Si", 0.875, 0.875, 0.304], ["Si", 0.0, 0.0, 0.2606], ["Si", 0.25, 0.25, 0.2606], ["Si", 0.0, 0.5, 0.2606], ["Si", 0.25, 0.75, 0.2606], ["Si", 0.5, 0.0, 0.2606], ["Si", 0.75, 0.25, 0.2606], ["Si", 0.5, 0.5, 0.2606], ["Si", 0.75, 0.75, 0.2606], ["Si", 0.125, 0.375, 0.2171], ["Si", 0.375, 0.125, 0.2171], ["Si", 0.125, 0.875, 0.2171], ["Si", 0.375, 0.625, 0.2171], ["Si", 0.625, 0.375, 0.2171], ["Si", 0.875, 0.125, 0.2171], ["Si", 0.625, 0.875, 0.2171], ["Si", 0.875, 0.625, 0.2171], ["Si", 0.0, 0.25, 0.1737], ["Si", 0.25, 0.0, 0.1737], ["Si", 0.0, 0.75, 0.1737], ["Si", 0.25, 0.5, 0.1737], ["Si", 0.5, 0.25, 0.1737], ["Si", 0.75, 0.0, 0.1737], ["Si", 0.5, 0.75, 0.1737], ["Si", 0.75, 0.5, 0.1737], ["Si", 0.125, 0.125, 0.1303], ["Si", 0.375, 0.375, 0.1303], ["Si", 0.125, 0.625, 0.1303], ["Si", 0.375, 0.875, 0.1303], ["Si", 0.625, 0.125, 0.1303], ["Si", 0.875, 0.375, 0.1303], ["Si", 0.625, 0.625, 0.1303], ["Si", 0.875, 0.875, 0.1303], ["Si", 0.9967, 0.0039, 0.0872], ["Si", 0.2477, 0.2497, 0.0871], ["Si", 0.0027, 0.5007, 0.0857], ["Si", 0.2536, 0.7453, 0.0858], ["Si", 0.5022, 0.9995, 0.0866], ["Si", 0.7482, 0.2488, 0.0862], ["Si", 0.5007, 0.5038, 0.0856], ["Si", 0.7519, 0.7459, 0.0859], ["Si", 0.1272, 0.374, 0.0416], ["Si", 0.3743, 0.1259, 0.0446], ["Si", 0.1223, 0.8749, 0.0473], ["Si", 0.3805, 0.6253, 0.0378], ["Si", 0.6266, 0.3782, 0.043], ["Si", 0.8689, 0.1223, 0.0412], ["Si", 0.627, 0.8718, 0.0427], ["Si", 0.8826, 0.6283, 0.0407], ["Si", 0.9735, 0.2714, 0.0013], ["Si", 0.2612, 0.981, 0.0054], ["Si", 0.9928, 0.7763, 0.9986], ["Si", 0.2759, 0.4729, 0.9978], ["Si", 0.4819, 0.2676, 0.0028], ["Si", 0.7715, 0.9679, 0.9983], ["Si", 0.483, 0.7831, 0.995], ["Si", 0.7734, 0.483, 0.0003], ["O", 0.2402, 0.3998, 0.8227], ["O", 0.8347, 0.1751, 0.6231], ["O", 0.9369, 0.4458, 0.7979], ["O", 0.646, 0.1343, 0.6889], ["O", 0.0066, 0.4988, 0.5712], ["O", 0.2414, 0.8679, 0.7829], ["Ga", 0.1377, 0.0097, 0.5733], ["O", 0.4376, 0.393, 0.5554], ["O", 0.6047, 0.6132, 0.6827], ["O", 0.6031, 0.8442, 0.8698], ["Ti", 0.5329, 0.7623, 0.6951], ["O", 0.2491, 0.1193, 0.8068], ["O", 0.7666, 0.0759, 0.5335], ["O", 0.6166, 0.6267, 0.4498], ["O", 0.41, 0.1152, 0.6448], ["O", 0.1699, 0.9417, 0.8707], ["O", 0.5151, 0.9987, 0.4892], ["O", 0.9881, 0.1839, 0.7905], ["O", 0.8213, 0.5682, 0.863], ["Ga", 0.9936, 0.3271, 0.7604], ["O", 0.388, 0.7334, 0.7189], ["O", 0.5339, 0.7861, 0.9443], ["O", 0.1164, 0.1167, 0.4521], ["O", 0.5941, 0.6018, 0.5822], ["Ti", 0.6913, 0.5179, 0.8986], ["O", 0.1017, 0.6046, 0.8733], ["O", 0.0675, 0.7394, 0.956], ["Ga", 0.5429, 0.3849, 0.7739], ["O", 0.0165, 0.2096, 0.956], ["Ti", 0.8186, 0.0078, 0.6011], ["O", 0.4888, 0.9954, 0.7978], ["Ga", 0.567, 0.1821, 0.6393], ["O", 0.6168, 0.2489, 0.5348], ["O", 0.1647, 0.1988, 0.8739], ["Ti", 0.9077, 0.3024, 0.6499], ["O", 0.1389, 0.3797, 0.7389], ["O", 0.4027, 0.4649, 0.757], ["O", 0.6419, 0.356, 0.7241], ["O", 0.0585, 0.3206, 0.6286], ["O", 0.4237, 0.9831, 0.9072], ["Ti", 0.7108, 0.4895, 0.6926], ["O", 0.7217, 0.9788, 0.8109], ["O", 0.5369, 0.5871, 0.8879], ["O", 0.543, 0.2011, 0.9616], ["O", 0.0053, 0.9419, 0.8016], ["O", 0.6581, 0.4757, 0.8018], ["Ti", 0.0785, 0.3425, 0.5703], ["O", 0.3145, 0.6635, 0.5419], ["Ga", 0.5958, 0.7716, 0.5893], ["Ti", 0.3314, 0.0069, 0.7742], ["Ga", 0.3422, 0.5092, 0.5248], ["O", 0.5934, 0.3423, 0.6228], ["O", 0.4244, 0.4902, 0.4747], ["Ga", 0.4285, 0.9816, 0.6051], ["O", 0.957, 0.9449, 0.4808], ["O", 0.1803, 0.1787, 0.5655], ["Ti", 0.1041, 0.0515, 0.839], ["O", 0.8142, 0.4408, 0.649], ["Ti", 0.5838, 0.9598, 0.9126], ["O", 0.9676, 0.9817, 0.5747], ["Ti", 0.306, 0.2604, 0.8428], ["Ti", 0.7915, 0.5666, 0.7918], ["Ti", 0.5978, 0.1148, 0.8169], ["Ga", 0.3445, 0.7272, 0.775], ["Ti", 0.8968, 0.5424, 0.5334], ["O", 0.3809, 0.3692, 0.9863], ["O", 0.951, 0.0976, 0.8654], ["Ga", 0.255, 0.0563, 0.6676], ["O", 0.9614, 0.4977, 0.4823], ["Ti", 0.8759, 0.0574, 0.7958], ["O", 0.2508, 0.9644, 0.6176], ["Ti", 0.9608, 0.9614, 0.6968], ["Ti", 0.2427, 0.4706, 0.7698], ["Ti", 0.744, 0.1989, 0.7261], ["Ti", 0.8522, 0.8634, 0.5194], ["Ti", 0.6153, 0.8365, 0.8005], ["O", 0.6997, 0.9961, 0.9533], ["O", 0.8736, 0.3769, 0.9867], ["O", 0.6329, 0.1362, 0.4416], ["O", 0.6085, 0.1123, 0.8756], ["O", 0.0141, 0.8223, 0.7249], ["O", 0.7217, 0.7181, 0.8018], ["O", 0.8042, 0.5548, 0.7334], ["O", 0.9513, 0.2694, 0.5445], ["O", 0.4028, 0.2903, 0.8853], ["O", 0.906, 0.7109, 0.5322], ["O", 0.8923, 0.2853, 0.7114], ["Ga", 0.5519, 0.2507, 0.9075], ["O", 0.6152, 0.0598, 0.5994], ["O", 0.7581, 0.4325, 0.5452], ["O", 0.5259, 0.8392, 0.6407], ["O", 0.4582, 0.7434, 0.818], ["O", 0.2233, 0.5171, 0.9523], ["O", 0.8574, 0.9359, 0.6523], ["O", 0.1404, 0.6312, 0.4494], ["O", 0.7403, 0.8615, 0.5729], ["O", 0.0867, 0.0562, 0.6801], ["O", 0.7243, 0.1923, 0.785], ["O", 0.329, 0.7943, 0.4651], ["Ti", 0.4724, 0.7338, 0.8847], ["O", 0.3225, 0.0411, 0.7203], ["Ti", 0.3375, 0.8162, 0.523], ["O", 0.3063, 0.2328, 0.4829], ["Ti", 0.7932, 0.2528, 0.5253], ["O", 0.7463, 0.8104, 0.4792], ["O", 0.2156, 0.398, 0.5391], ["O", 0.1991, 0.6373, 0.7756], ["O", 0.472, 0.8658, 0.5612], ["O", 0.3068, 0.7513, 0.9062], ["Ti", 0.5967, 0.4335, 0.5745], ["Ga", 0.2701, 0.9214, 0.9176], ["Ga", 0.1716, 0.649, 0.9236], ["O", 0.9622, 0.678, 0.8008], ["O", 0.8832, 0.8735, 0.9855], ["O", 0.8562, 0.0465, 0.7353], ["O", 0.2115, 0.9125, 0.5339], ["O", 0.9749, 0.377, 0.8843], ["O", 0.4844, 0.2467, 0.8043], ["O", 0.6706, 0.3601, 0.8937], ["Ti", 0.5875, 0.0856, 0.5369], ["O", 0.6013, 0.8378, 0.7412], ["O", 0.2011, 0.0129, 0.9591], ["Ti", 0.98, 0.5175, 0.8523], ["O", 0.7231, 0.5423, 0.9549], ["Ti", 0.0139, 0.2247, 0.8989], ["Ti", 0.0647, 0.7793, 0.7781], ["Ti", 0.3221, 0.2448, 0.5398], ["O", 0.3653, 0.8771, 0.9911], ["O", 0.4193, 0.1159, 0.558], ["O", 0.8062, 0.2804, 0.4699]]}, "definitions": "The barrier for holes is the channel's valence edge less the insulator's, and that for electrons is the insulator's conduction edge less the channel's. By our own rule, the glass's valence edge passes over one filled level for every 20 anions, which in oxides usually puts it 0.2 to 0.7 eV under the highest, and with nitrogen can put it further. Its conduction edge passes over up to as many empty levels that are spread over fewer than ten atoms.", "run_times": ["r²SCAN and HSE06 on the channel's crystal in our DFT code (8 atoms): 26 s on 16 vCPUs (Intel Xeon).", "melt, quench and vibrations of the glass with PET-MAD, 6 runs (114 atoms): 1,503 to 3,183 s each on 4 vCPUs (AMD EPYC, Intel Xeon).", "r²SCAN relaxation of the glass in our DFT code, 6 runs (114 atoms): 190 to 636 s each on 16 vCPUs (AMD EPYC).", "levels of the glass in our DFT code, once with HSE06 and twice with dielectric-dependent PBE0, 6 runs (114 atoms): 344 to 808 s each on 16 vCPUs (AMD EPYC).", "melt and quench of the insulator on the channel with PET-MAD, 10 runs (218 atoms): 1,131 to 3,279 s each on 16 vCPUs (AMD EPYC).", "r²SCAN relaxation of the stack in our DFT code, 10 runs (218 atoms): 140 to 341 s each on 16 vCPUs (AMD EPYC, Intel Xeon)."]}